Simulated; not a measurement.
{"formula": "Li2Al2SeS3", "space_group": "C2", "property": "relaxed structure and formation energy", "method": {"name": "r²SCAN", "program": "dft", "known_error": "On compounds other than oxides and halides in our tests, it missed measured formation enthalpies by 0.06 eV per atom and volumes by 1.6% on average. Its competing phases and elements may have used any of our builds. Put on one zero, their energies agreed within 0.13 meV per atom in nine of ten, but about one magnetic run in fifty ended in another state."}, "notes": ["A learned potential took the relaxation's first steps, and DFT finished it. No distortion of lower symmetry was looked for, except any that an order of spins or orbitals brings, so the crystal may be unstable against one.", "The hull is built from a list of measured and predicted phases of these elements, in the same method. Most of those were relaxed by a learned potential and then loosely by DFT, which in a few left the potential's cell as it was.", "A label such as S1 counts that element's sites, in the structure's order.", "The formation energy is relative to bcc Li, fcc Al, trigonal Se and orthorhombic S₈.", "Our list of phases has no other structure of this formula, so none was compared.", "The gap in r²SCAN is typically 20 to 30% too narrow, by our tests."], "values": {"formation_energy_eV_per_atom": -1.417, "energy_above_hull_meV_per_atom": 5, "cohesive_energy_eV_per_atom": 4.13, "band_gap_eV": 3.84, "gap_is_direct": true, "least_direct_gap_eV": 3.84, "density_g_per_cm3": 2.45, "volume_Å3_per_atom": 20.6, "magnetic_order": "none", "dimensions_of_bonding": 3, "is_polar": true, "nearest_neighbours_Å": {"Al–S": 2.26, "Al–Se": 2.38, "Li–S": 2.44}, "neighbours": {"Li": "3 S (1 at 2.44, 1 at 2.45 and 1 at 2.46 Å) and 1 Se at 2.54 Å [LiS₃Se tetrahedron, angles 102 to 120°]", "Al": "3 S (2 at 2.26 and 1 at 2.27 Å) and 1 Se at 2.38 Å [AlS₃Se tetrahedron]", "Se": "2 Al at 2.38 Å and 2 Li at 2.54 Å", "S1": "2 Al at 2.26 Å and 2 Li at 2.44 Å", "S2": "2 Al at 2.26 and 2.27 Å and 2 Li at 2.45 and 2.46 Å"}, "shortest_distances_of_other_pairs_Å": {"Li–Li": 3.73, "Li–Al": 3.73, "Al–Al": 3.79}, "lowest_mixture_of_other_formulas": [{"formula": "LiAlS2", "space_group": "Pna2_1", "share_of_atoms": 0.75, "formation_energy_eV_per_atom": -1.475, "structure_is_from": "the Materials Project"}, {"formula": "LiAlSe2", "space_group": "Pna2_1", "share_of_atoms": 0.25, "formation_energy_eV_per_atom": -1.265, "structure_is_from": "the Materials Project"}], "energy_above_that_mixture_meV_per_atom": 5}, "structure": {"cell": {"a": 11.726, "b": 5.616, "c": 5.679, "beta": 118.18}, "sites": [["Li", "4c", 0.1315, 0, 0.871], ["Al", "4c", 0.1272, 0.517, 0.3829], ["Se", "2a", 0, 0.2794, 0], ["S", "2b", 0, 0.7362, 0.5], ["S", "4c", 0.25, 0.2644, 0.7189]], "relaxed_in": "r²SCAN", "before_relaxation": {"source": "a calculated one from the Open Quantum Materials Database", "space_group": "C2", "cell": {"a": 11.717, "b": 5.644, "c": 5.691, "beta": 118.12}, "sites": [["Li", "4c", 0.1309, 0, 0.8711], ["Al", "4c", 0.1276, 0.5186, 0.3837], ["Se", "2a", 0, 0.28, 0], ["S", "2b", 0, 0.7398, 0.5], ["S", "4c", 0.2496, 0.2654, 0.721]]}}, "notes_on_the_results": {"notes": ["Through its 1 Se and 3 S, Li shares corners with 4 Li (Li–S/Se–Li 99 to 105°) and 8 Al. Through its 1 Se and 3 S, Al shares corners with 8 Li and 4 Al (Al–S/Se–Al 112 to 114°).", "No moments survive from a start with parallel spins.", "The band gap is direct, at Γ."]}, "run_times": {"relaxation_and_ground_state": ["The learned potential PET-MAD, first guess at the structure, which DFT may not use (8 atoms): 13 s on 4 vCPUs (Intel Xeon).", "r²SCAN single point, 2 runs (8 atoms): 7 s (60 k-points, spin-polarised) and 11 s (245 k-points) on 4 vCPUs (AMD EPYC).", "r²SCAN relaxation (8 atoms, 60 k-points, 5 steps): 10 s on 4 vCPUs (AMD EPYC).", "r²SCAN single point with band energies, 2 runs (8 atoms, 60 k-points): 6 s (bands at 15 k-points) and 12 s (bands at 110 k-points) on 4 vCPUs (AMD EPYC).", "Together these used 3.9 vCPU-minutes."]}}